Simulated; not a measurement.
{"formula": "TlBiTe2", "space_group": "R-3m", "property": "relaxed structure and ground state", "method": {"name": "PBEsol", "program": "VASP 6.6.1", "in_general": "The crystal is relaxed with density functional theory in VASP, a plane-wave PAW code, using PBEsol, a GGA functional, with spin. DFT starts from a learned potential's guess (PET-MAD or PET-OMat) where that lies near the starting structure, and from the starting structure too where the guess goes far. A few collinear magnetic orders are tried wherever a moment survives, and the relaxation keeps the starting symmetry unless such an order lowers it. All this is at 0 K, for perfectly ordered crystals, without zero-point energy, spin–orbit coupling, a Hubbard U or long-range dispersion forces. VASP gives the energies, forces and stresses, and our own optimiser moves the atoms and the cell, with the stress corrected for the finite cutoff.", "caveats": ["Spin–orbit coupling, which is left out, may narrow or close this gap. In our tests on 266 insulators with bismuth, pooled over methods from PBE and r²SCAN to hybrids and G₀W₀, it took 0.45 eV off the gap in the median, and up to 1.7."]}, "structure": {"cell": {"a": 4.501, "c": 23.095}, "sites": [["Tl", "3a", 0, 0, 0], ["Bi", "3b", 0, 0, 0.5], ["Te", "6c", 0, 0, 0.243]], "relaxed_in": "PBEsol", "starting_structure": "a calculated one from the Materials Project", "before_relaxation": {"space_group": "R-3m", "cell": {"a": 4.553, "c": 23.891}, "sites": [["Tl", "3a", 0, 0, 0], ["Bi", "3b", 0, 0, 0.5], ["Te", "6c", 0, 0, 0.2407]]}}, "values": {"volume_Å3_per_atom": 33.77, "density_g_per_cm3": 8.22, "formation_energy_eV_per_atom": -0.271, "band_gap_eV": 0.18, "least_direct_gap_eV": 0.22, "magnetic_order": "none"}, "measured": ["Measured at an unlisted temperature: a = 4.527 Å and c = 23.118 Å (Hockings and White, Acta Crystallographica 14, 328, 1961; COD 2310403). The relaxed volume is 1.2% smaller. Only the cell is compared, since that entry's coordinates are uncertain."], "notes_on_the_results": {"notes": ["Relaxed TlBiTe₂: space group R-3m, 4 atoms in the primitive cell, 33.77 Å³ per atom, 8.22 g/cm³", "Neighbours: Tl has 6 Te at 3.33 Å [TlTe₆ octahedron, angles 85 to 95°]. Bi has 6 Te at 3.14 Å [BiTe₆ octahedron]. Te has 3 Bi at 3.14 Å and 3 Tl at 3.33 Å.", "Formation energy: −0.271 eV per atom, from hcp Tl (space group P6_3/mmc), rhombohedral Bi (space group R-3m) and trigonal Te (space group P3_121).", "Magnetism: no moments survive from a start with parallel spins.", "Band gap (PBEsol): 0.18 eV, indirect, from a point near k = (0.13, 0, 1.14) to Γ. The least direct gap is 0.22 eV, at Γ. Spin–orbit coupling, which is left out, may narrow or close this gap. In our tests on 266 insulators with bismuth, pooled over methods from PBE and r²SCAN to hybrids and G₀W₀, it took 0.45 eV off the gap in the median, and up to 1.7. Here k is in the reciprocal axes of the conventional cell."]}, "run_times": {"this_calculation": ["VASP, PBEsol single point (4 atoms, 32 k-points, spin-polarised, light settings): 12 s on 16 vCPUs (Intel Xeon).", "The learned potential PET-OMat, finite-difference Hessian to precondition DFT's relaxation, 2 runs (4 atoms): 8 to 13 s each on 4 vCPUs (Intel Xeon).", "VASP, PBEsol relaxation, 2 runs (4 atoms): 50 s (64 k-points, 5 steps) and 67 s (196 k-points, 3 steps) on 16 vCPUs (AMD EPYC).", "VASP, PBEsol single point with band energies (4 atoms, 196 k-points, bands at 153 k-points): 44 s on 16 vCPUs (AMD EPYC).", "Together these used 48 vCPU-minutes."]}}